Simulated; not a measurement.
{"material": "amorphous SiO₂/largely crystalline HfO₂ with an oxide layer of 75% B and 25% Ti", "family": "dipole layers between amorphous silica and largely crystalline hafnia", "design": {"dopant": "B", "codopant": "Ti", "share": 25}, "added_cations_1e14_per_cm2": {"B": 5.44, "Ti": 1.81}, "method": "Learned potentials made this structure. NEP89 quenched the two films, and PET-MAD relaxed them, and then, with every mass set to 25 u, melted the middle of the stack at 5000 K, held it at 3200 K for 4.5 ps, cooled it to 1400 K in 9 ps and then to 100 K, and relaxed it. r²SCAN at 500 eV (PAW, Γ point, dipole correction) then relaxed it for up to 12 steps, towards 0.12 eV/Å. Atoms tagged 0 stayed where the potentials put them, and those tagged 2 moved as one body. The undoped stacks' and crystalline oxides' values were calculated beforehand in the DFT code, with the same PAW files. A threshold shift is the vacuum step of a blank, which is the same stack with a layer of HfO₂, less this stack's.", "check_against_measurements": "This method missed its check: for six elements, differences between mean shifts were 0.32 V off, where 0.25 was allowed and predicting no change gives 0.44. That supports a large change's direction, and not its size. The other quantities are unchecked. No measured shift was compared for B. Measured with Ti alone, in other stacks: about +0.25 V for 1 nm of its oxide (Maeng et al., Applied Physics Letters 96, 082905, 2010).", "limits": "There is no silicon channel, gate metal or fixed charge, and the layer was put at the interface by hand. The potentials have no explicit long-range electrostatics. PET-MAD's energies favour large dipoles more than r²SCAN's do, so it probably exaggerates differences between layers. The slab's free faces can set its gap. The melt's height is fixed by an assumed volume for each oxide, which the added thickness mostly repeats.", "note": "This is one small glass. Its step scatters from glass to glass by 0.6 to 1.2 V, depending on the layer, so only the mean of many is a prediction. A state's shares are as the DFT code divides it among the atoms, and another division would give other shares.", "zero_of_the_shifts": "The blank only adds HfO₂ to HfO₂, which should shift nothing, yet its vacuum step lies 0.26 ± 0.05 V from that of the stack with no layer, for an unknown cause. So the zero of these shifts is unsure by about that much, and those from the blank were mostly more negative than the measured ones. This layer's mean shift is negative from the blank and positive from the stack with no layer, so the calculation doesn't show which way it moves a threshold.", "threshold_shift_of_all_cells_V": {"mean": -0.088, "standard_error": 0.072, "cells": 128, "mean_from_the_stack_with_no_layer": 0.177}, "r2SCAN": {"vacuum_step_hafnia_less_silica_eV": -1.787, "slab_gap_eV": 3.664, "highest_filled_state_shares": {"O": 0.94, "Si": 0.0, "Hf": 0.05, "Ti": 0.0, "B": 0.0}, "lowest_empty_state_shares": {"O": 0.23, "Si": 0.01, "Hf": 0.05, "Ti": 0.7, "B": 0.01}, "threshold_shift_V": 0.293, "largest_force_left_eV_per_angstrom": 0.116, "dopants": {"B": {"effective_coordination_number": 2.98, "oxygen_bond_angstrom": 1.37, "share_of_its_oxygens_on_Si": 0.31, "share_of_its_oxygens_on_Hf": 0.44}, "Ti": {"effective_coordination_number": 4.2, "oxygen_bond_angstrom": 1.858, "share_of_its_oxygens_on_Si": 0.22, "share_of_its_oxygens_on_Hf": 0.56}}, "Si_O_Si_bridges": 44, "oxygens_on_one_Si": 8, "O_O_bonds": 0}, "HSE06_on_that_structure": {"vacuum_step_hafnia_less_silica_eV": -1.924, "slab_gap_eV": 4.933}, "structure_from_the_learned_potentials": {"cell_angstrom": [10.5, 10.5, 29.0], "elements": "O Si Si O O Si Si O O Si O O Si O O O O O Si O O O O O O O O O Si O O Si O O O Si Si O O O Si O O O Si O O Si O O Si Si Si O Si O O O O Si O O Si Si Si O Si Si O O O O Hf Hf O Hf Hf O O O Hf Hf O O O O O O O O O O Hf O O O Hf Hf Hf O O O O O O Hf O Hf O O O O O O O O O Hf Hf Hf O O O Hf O O O Hf O O Hf Hf Hf O O Hf O O Hf O O Hf O Hf O Ti O O O B B Ti O B B O O O O B O O B O O", "tags": "100010111110100100110000101010101110111100001000010111000110101000100110121112112212122212122221121221112221121211222221211111121211212222111122111111111111111111111", "positions_angstrom": [[9.915, 10.458, 10.228], [2.773, 7.508, 6.263], [5.548, 6.995, 7.067], [3.584, 1.217, 8.008], [2.497, 1.938, 10.208], [3.217, 6.475, 8.774], [10.384, 4.998, 10.765], [3.736, 9.414, 15.004], [3.786, 9.986, 9.955], [6.654, 8.606, 12.578], [8.412, 2.476, 9.308], [2.497, 7.604, 7.863], [3.252, 10.222, 13.628], [8.548, 8.969, 6.105], [0.393, 4.509, 6.842], [10.452, 8.97, 12.688], [6.854, 7.806, 7.579], [10.115, 5.268, 9.205], [3.732, 1.058, 9.579], [5.515, 8.527, 11.399], [9.142, 8.653, 8.676], [6.147, 5.694, 6.306], [2.276, 0.732, 5.876], [8.913, 0.657, 7.642], [1.367, 4.34, 10.931], [10.33, 0.14, 5.498], [1.7, 0.111, 13.867], [8.212, 4.478, 7.549], [0.454, 9.604, 14.108], [4.796, 1.503, 5.726], [9.266, 3.991, 11.343], [2.027, 4.667, 6.796], [3.33, 7.298, 10.273], [4.126, 3.906, 17.564], [5.09, 1.874, 9.974], [0.05, 9.358, 9.096], [5.368, 3.473, 9.746], [4.134, 1.07, 13.449], [7.955, 9.415, 12.016], [3.257, 9.223, 12.339], [6.69, 4.342, 7.006], [7.545, 0.778, 5.382], [4.416, 7.71, 6.111], [2.776, 3.269, 6.386], [8.467, 0.081, 11.029], [5.593, 3.934, 8.149], [2.401, 5.958, 5.828], [9.656, 5.201, 7.657], [9.346, 6.672, 7.046], [8.295, 1.585, 11.715], [8.824, 0.057, 6.11], [2.664, 3.373, 10.99], [0.552, 7.785, 11.727], [0.842, 8.402, 10.22], [1.202, 10.078, 6.203], [2.55, 5.073, 8.284], [4.798, 6.534, 8.428], [10.189, 6.434, 11.49], [3.99, 4.153, 10.343], [6.364, 1.635, 6.139], [6.704, 3.741, 10.645], [6.475, 1.238, 7.721], [8.142, 2.97, 10.833], [3.366, 1.736, 6.493], [7.773, 1.135, 8.705], [0.888, 9.844, 7.794], [3.963, 8.687, 10.95], [8.456, 7.984, 7.371], [6.737, 3.186, 5.894], [2.89, 2.906, 12.525], [7.365, 0.076, 9.826], [1.851, 8.677, 5.61], [4.304, 3.432, 19.471], [4.581, 2.166, 23.192], [6.519, 8.237, 16.479], [8.089, 3.776, 19.394], [1.02, 8.917, 19.347], [2.83, 1.018, 23.616], [9.945, 10.289, 15.113], [7.764, 7.274, 18.668], [2.828, 10.084, 22.089], [6.334, 10.082, 22.087], [4.874, 1.391, 18.661], [4.581, 3.419, 21.61], [6.121, 5.155, 15.921], [6.333, 8.71, 23.557], [9.831, 8.709, 23.568], [8.092, 8.671, 21.606], [9.898, 4.653, 20.018], [2.829, 6.271, 23.618], [6.398, 9.716, 19.896], [4.581, 0.695, 21.801], [9.828, 4.829, 22.093], [8.08, 5.947, 21.798], [6.332, 1.018, 23.615], [2.854, 9.791, 19.894], [1.133, 5.801, 19.275], [4.58, 7.417, 23.189], [0.685, 2.82, 19.387], [1.073, 8.671, 21.606], [8.083, 3.421, 21.608], [2.672, 2.132, 19.538], [2.186, 7.283, 18.356], [6.193, 9.359, 13.956], [1.08, 0.698, 21.8], [2.827, 4.83, 22.096], [4.579, 5.944, 21.802], [2.866, 0.73, 18.01], [6.796, 2.459, 17.906], [6.332, 3.459, 23.563], [1.5, 9.583, 17.435], [8.083, 0.698, 21.797], [0.994, 4.273, 18.103], [9.278, 2.235, 19.136], [1.08, 3.42, 21.613], [2.826, 8.71, 23.557], [6.331, 6.269, 23.616], [8.083, 2.165, 23.191], [6.331, 4.831, 22.092], [6.351, 6.501, 17.546], [4.582, 8.67, 21.606], [7.882, 4.851, 17.713], [0.89, 1.38, 17.948], [2.744, 8.11, 16.526], [9.967, 9.975, 20.007], [10.328, 7.376, 19.42], [8.59, 10.054, 17.766], [8.082, 7.417, 23.188], [6.174, 4.303, 19.936], [9.826, 3.457, 23.567], [9.781, 0.777, 16.858], [7.41, 3.451, 16.259], [1.077, 7.418, 23.19], [2.83, 4.826, 20.016], [9.828, 6.265, 23.618], [9.831, 10.079, 22.091], [9.83, 1.014, 23.618], [1.078, 5.946, 21.802], [4.692, 8.792, 19.452], [9.071, 2.452, 16.188], [4.103, 9.419, 17.551], [8.252, 8.959, 19.368], [2.83, 3.46, 23.568], [1.08, 2.164, 23.195], [3.665, 3.909, 15.254], [5.642, 9.531, 15.717], [1.144, 8.251, 14.85], [6.912, 4.718, 13.228], [3.219, 1.948, 16.514], [4.057, 2.372, 13.007], [3.635, 3.244, 16.448], [4.4, 5.592, 15.222], [5.123, 6.992, 19.069], [6.257, 3.525, 13.544], [5.905, 1.403, 17.749], [6.029, 0.604, 16.647], [1.702, 7.127, 12.745], [7.103, 7.057, 12.862], [2.59, 6.554, 14.943], [6.35, 5.968, 13.208], [6.713, 2.777, 14.55], [4.356, 6.862, 16.587], [1.807, 7.238, 14.084], [5.037, 6.136, 13.607], [5.153, 3.163, 12.839]]}, "structure_after_r2SCAN": {"cell_angstrom": [10.5, 10.5, 29.0], "elements": "O Si Si O O Si Si O O Si O O Si O O O O O Si O O O O O O O O O Si O O Si O O O Si Si O O O Si O O O Si O O Si O O Si Si Si O Si O O O O Si O O Si Si Si O Si Si O O O O Hf Hf O Hf Hf O O O Hf Hf O O O O O O O O O O Hf O O O Hf Hf Hf O O O O O O Hf O Hf O O O O O O O O O Hf Hf Hf O O O Hf O O O Hf O O Hf Hf Hf O O Hf O O Hf O O Hf O Hf O Ti O O O B B Ti O B B O O O O B O O B O O", "tags": "100010111110100100110000101010101110111100001000010111000110101000100110121112112212122212122221121221112221121211222221211111121211212222111122111111111111111111111", "positions_angstrom": [[9.949, 10.464, 10.218], [2.773, 7.508, 6.263], [5.548, 6.995, 7.067], [3.584, 1.217, 8.008], [2.526, 1.89, 10.219], [3.217, 6.475, 8.774], [10.405, 4.962, 10.75], [3.84, 9.31, 14.902], [3.836, 9.955, 9.909], [6.745, 8.474, 12.41], [8.437, 2.463, 9.297], [2.497, 7.604, 7.863], [3.343, 10.162, 13.56], [8.548, 8.969, 6.105], [0.393, 4.509, 6.842], [10.504, 8.878, 12.68], [6.854, 7.806, 7.579], [10.115, 5.268, 9.205], [3.763, 1.033, 9.57], [5.604, 8.437, 11.242], [9.142, 8.653, 8.676], [6.147, 5.694, 6.306], [2.276, 0.732, 5.876], [8.913, 0.657, 7.642], [1.389, 4.311, 10.902], [10.33, 0.14, 5.498], [1.784, 0.014, 13.804], [8.212, 4.478, 7.549], [0.564, 9.488, 14.084], [4.796, 1.503, 5.726], [9.302, 3.948, 11.332], [2.027, 4.667, 6.796], [3.332, 7.274, 10.26], [4.324, 3.654, 17.345], [5.119, 1.851, 9.963], [0.05, 9.358, 9.096], [5.379, 3.452, 9.734], [4.189, 1.029, 13.374], [8.036, 9.341, 11.932], [3.382, 9.159, 12.288], [6.69, 4.342, 7.006], [7.545, 0.778, 5.382], [4.416, 7.71, 6.111], [2.776, 3.269, 6.386], [8.497, 0.068, 11.003], [5.593, 3.934, 8.149], [2.401, 5.958, 5.828], [9.656, 5.201, 7.657], [9.346, 6.672, 7.046], [8.301, 1.561, 11.695], [8.824, 0.057, 6.11], [2.678, 3.336, 10.982], [0.585, 7.73, 11.674], [0.843, 8.37, 10.182], [1.202, 10.078, 6.203], [2.55, 5.073, 8.284], [4.798, 6.534, 8.428], [10.201, 6.39, 11.485], [3.999, 4.117, 10.333], [6.364, 1.635, 6.139], [6.73, 3.726, 10.607], [6.475, 1.238, 7.721], [8.162, 2.951, 10.819], [3.366, 1.736, 6.493], [7.773, 1.135, 8.705], [0.888, 9.844, 7.794], [4.036, 8.645, 10.88], [8.456, 7.984, 7.371], [6.737, 3.186, 5.894], [2.894, 2.878, 12.519], [7.381, 0.067, 9.815], [1.851, 8.677, 5.61], [4.506, 3.174, 19.239], [4.764, 1.872, 22.961], [6.677, 8.007, 16.273], [8.266, 3.517, 19.123], [1.211, 8.66, 19.14], [3.013, 0.723, 23.385], [10.082, 10.123, 15.138], [7.946, 7.013, 18.405], [3.011, 9.789, 21.858], [6.517, 9.788, 21.856], [5.08, 1.163, 18.458], [4.764, 3.124, 21.38], [6.236, 4.928, 15.692], [6.516, 8.415, 23.326], [10.014, 8.414, 23.338], [8.275, 8.376, 21.375], [10.089, 4.356, 19.778], [3.012, 5.976, 23.387], [6.571, 9.42, 19.685], [4.764, 0.4, 21.57], [10.012, 4.534, 21.862], [8.264, 5.652, 21.567], [6.515, 0.723, 23.384], [3.046, 9.537, 19.689], [1.309, 5.555, 19.039], [4.764, 7.122, 22.958], [0.91, 2.586, 19.151], [1.256, 8.376, 21.375], [8.266, 3.126, 21.378], [2.871, 1.887, 19.316], [2.386, 7.032, 18.17], [6.249, 9.169, 13.798], [1.263, 0.403, 21.569], [3.01, 4.535, 21.865], [4.762, 5.65, 21.572], [3.07, 0.479, 17.796], [7.001, 2.231, 17.669], [6.515, 3.164, 23.332], [1.719, 9.341, 17.277], [8.266, 0.403, 21.566], [1.198, 4.035, 17.855], [9.485, 1.98, 18.775], [1.263, 3.125, 21.382], [3.01, 8.415, 23.326], [6.514, 5.974, 23.385], [8.266, 1.87, 22.96], [6.514, 4.536, 21.862], [6.515, 6.263, 17.311], [4.765, 8.375, 21.375], [8.049, 4.61, 17.478], [1.102, 1.139, 17.739], [2.91, 7.895, 16.336], [10.16, 9.724, 19.774], [10.492, 7.122, 19.18], [8.644, 9.858, 17.612], [8.265, 7.122, 22.958], [6.373, 4.039, 19.709], [10.01, 3.162, 23.336], [9.838, 0.688, 16.832], [7.57, 3.244, 15.991], [1.26, 7.123, 22.959], [2.986, 4.543, 19.79], [10.011, 5.97, 23.387], [10.014, 9.784, 21.86], [10.014, 0.719, 23.387], [1.261, 5.651, 21.571], [4.874, 8.506, 19.245], [9.248, 2.314, 15.936], [4.319, 9.171, 17.354], [8.435, 8.678, 19.146], [3.014, 3.165, 23.337], [1.263, 1.869, 22.964], [3.741, 3.709, 15.067], [5.77, 9.318, 15.567], [1.302, 8.114, 14.745], [7.03, 4.591, 13.089], [3.406, 1.705, 16.307], [4.074, 2.344, 12.973], [3.784, 3.013, 16.237], [4.521, 5.391, 15.004], [5.298, 6.713, 18.843], [6.347, 3.404, 13.378], [6.095, 1.187, 17.529], [6.188, 0.414, 16.417], [1.793, 7.054, 12.6], [7.234, 6.925, 12.63], [2.714, 6.376, 14.742], [6.48, 5.85, 13.021], [6.859, 2.575, 14.293], [4.511, 6.642, 16.366], [1.93, 7.116, 13.932], [5.183, 6.048, 13.438], [5.163, 3.149, 12.769]]}, "run_times": ["melt and quench of 2 cells with the learned potential PET-MAD, 64 runs (165 atoms): 2,406 to 5,073 s each on 4 vCPUs (AMD EPYC, Intel Xeon).", "r²SCAN relaxation, 128 runs (165 atoms): 118 to 1,093 s each on 16 vCPUs (AMD EPYC, Intel Xeon).", "HSE06 single point, 4 runs (165 atoms): 463 to 652 s each on 16 vCPUs (AMD EPYC, Intel Xeon)."]}